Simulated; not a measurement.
{"material": "amorphous SiO₂/largely crystalline HfO₂ with an oxide layer of 50% Nb and 50% Tm, at 10.9×10¹⁴ cations/cm²", "family": "thinner and thicker dipole layers between amorphous silica and largely crystalline hafnia", "design": {"dopant": "Nb", "codopant": "Tm", "share": 50, "cations": 12}, "added_cations_1e14_per_cm2": {"Nb": 5.44, "Tm": 5.44}, "method": "Learned potentials made this structure. NEP89 quenched the two films, and PET-MAD relaxed them, and then, with every mass set to 25 u, melted the middle of the stack at 5000 K, held it at 3200 K for 4.5 ps, cooled it to 1400 K in 9 ps and then to 100 K, and relaxed it. r²SCAN in our DFT code at 500 eV (PAW, Γ point, dipole correction) then relaxed it for up to 12 steps, towards 0.12 eV/Å. Atoms tagged 0 stayed where the potentials put them, and those tagged 2 moved as one body. The undoped stacks' and crystalline oxides' values were calculated beforehand in our DFT code, with the same PAW files. A threshold shift is the vacuum step of a blank, which is the same stack with a layer of HfO₂, less this stack's. The learned potential is poor for open 4f shells, so it melted Lu in place of Tm, and only the DFT relaxation tells the two apart. There Tm is trivalent, with its 4f electrons held in the core, so their levels are left out of the gap. The blank's layer has as many cations as this one. What HSE06 adds to the blank is taken from a blank with eight. No cell was tested for whether bonds still join the silica to the hafnia.", "check_against_measurements": "At this dose the method failed its check. With La, Al and Y, mean shifts from the blank were 0.37 V off, where predicting no shift gives 0.29, though the three came out in the measured order. From the stack with no layer, which wasn't the check's zero, they were 0.20 V off. The measured values were interpolated or scaled from other doses, and the other elements and quantities are unchecked at this one. No measured shift was compared for Nb. No measured shift was compared for Tm.", "limits": "There is no silicon channel, gate metal or fixed charge, and the layer was put at the interface by hand. The potentials have no explicit long-range electrostatics. PET-MAD's energies favour large dipoles more than r²SCAN's do, so it probably exaggerates differences between layers. The slab's free faces can set its gap. The melt's height is fixed by an assumed volume for each oxide, which the added thickness mostly repeats.", "note": "This is one small glass. Its step scatters from glass to glass by 0.6 to 1.2 V, depending on the layer, so only the mean of many is a prediction. A state's shares are as our DFT code divides it among the atoms, and another division would give other shares.", "caution": "Some of these results are doubtful; see the notes after them.", "zero_of_the_shifts": "The blank only adds HfO₂ to HfO₂, which should shift nothing, yet its vacuum step lies 0.41 ± 0.05 V from that of the stack with no layer, for an unknown cause. So the zero of these shifts is unsure by about that much, and those from the blank were mostly more negative than the measured ones. This layer's mean shift is negative from the blank and positive from the stack with no layer, so the calculation doesn't show which way it moves a threshold.", "threshold_shift_of_all_cells_V": {"mean": -0.107, "standard_error": 0.078, "cells": 128, "mean_from_the_stack_with_no_layer": 0.303}, "r2SCAN": {"vacuum_step_hafnia_less_silica_eV": -1.167, "slab_gap_eV": 3.27, "highest_filled_state_shares": {"Si": 0.0, "O": 0.94, "Hf": 0.02, "Nb": 0.01, "Tm": 0.03}, "lowest_empty_state_shares": {"Si": 0.0, "O": 0.33, "Hf": 0.06, "Nb": 0.6, "Tm": 0.0}, "threshold_shift_V": -0.656, "largest_force_left_eV_per_angstrom": 0.104, "dopants": {"Nb": {"effective_coordination_number": 5.25, "oxygen_bond_angstrom": 1.962, "share_of_its_oxygens_on_Si": 0.23, "share_of_its_oxygens_on_Hf": 0.58}, "Tm": {"effective_coordination_number": 5.13, "oxygen_bond_angstrom": 2.188, "share_of_its_oxygens_on_Si": 0.16, "share_of_its_oxygens_on_Hf": 0.52}}, "Si_O_Si_bridges": 42, "oxygens_on_one_Si": 12, "O_O_bonds": 0}, "structure_from_the_learned_potentials": {"cell_angstrom": [10.5, 10.5, 31.0], "elements": "Si Si Si O O O O O Si O O O O O O O O O Si O Si O O O Si O O O O O Si O Si O O Si Si O Si Si Si O O O Si O O O Si O O Si O Si Si O O O O O O O O Si O O O Si Si O Si Si Hf O O Hf Hf O Hf O O O O O O Hf O Hf O Hf Hf O O Hf Hf O O O O Hf O O Hf O O O O Hf Hf Hf O Hf O O O O O Hf O O O O O Hf O Hf Hf O Hf O O O Hf O Hf O O O O O Hf O O O O O Nb Tm Nb O O O Tm O O O O O O O O O Tm O Nb Nb Nb O O Tm O Tm O O Nb O O Tm O O", "tags": "101000110010010110110100101010110101100011110110011011010001100101011000122122212221121222221212122211121121112211112121112121221111222221211121111111111111111111111111111111111111", "positions_angstrom": [[4.692, 8.209, 11.418], [5.356, 6.507, 5.963], [5.416, 1.878, 9.32], [4.18, 5.397, 5.802], [1.628, 4.806, 5.73], [1.114, 8.47, 7.897], [4.367, 2.742, 10.176], [5.611, 7.088, 15.346], [8.049, 5.33, 6.175], [6.78, 2.412, 8.627], [8.447, 2.304, 11.97], [6.089, 2.103, 6.111], [2.906, 4.525, 8.026], [0.036, 4.006, 11.872], [0.042, 10.028, 6.098], [6.74, 9.136, 13.995], [10.061, 9.518, 17.078], [6.75, 5.894, 5.369], [2.954, 5.575, 9.278], [5.03, 9.672, 12.183], [1.043, 8.726, 6.305], [5.355, 8.141, 9.938], [2.514, 9.02, 5.745], [9.442, 9.755, 8.431], [10.462, 1.822, 9.552], [4.476, 9.098, 7.649], [3.099, 8.0, 11.331], [7.927, 3.803, 6.683], [1.985, 9.685, 12.884], [8.487, 1.21, 6.88], [0.283, 4.561, 10.367], [0.361, 1.47, 11.13], [0.017, 8.71, 9.055], [10.04, 5.747, 14.035], [3.513, 2.834, 6.089], [10.088, 2.443, 12.21], [7.842, 1.182, 10.921], [0.571, 7.324, 5.644], [4.574, 1.642, 6.462], [4.758, 7.742, 8.483], [3.054, 3.516, 13.794], [8.865, 1.406, 9.672], [6.263, 1.072, 10.479], [4.357, 4.182, 14.537], [0.358, 5.767, 6.083], [0.554, 3.304, 9.417], [0.855, 9.185, 10.373], [5.62, 6.753, 7.545], [9.351, 6.058, 8.609], [1.539, 5.562, 10.117], [9.295, 5.049, 9.86], [4.083, 9.208, 6.068], [3.005, 3.931, 12.229], [9.966, 7.209, 13.352], [9.804, 0.37, 7.302], [9.614, 7.44, 9.385], [4.896, 7.964, 5.344], [0.142, 5.61, 7.704], [4.504, 1.344, 8.067], [7.785, 10.322, 11.861], [4.163, 5.233, 10.341], [0.369, 1.413, 8.007], [4.37, 0.25, 5.644], [4.369, 3.915, 11.309], [9.456, 5.36, 5.348], [0.604, 7.444, 12.236], [3.315, 7.041, 8.649], [1.615, 8.641, 11.74], [6.497, 10.252, 12.849], [8.207, 6.273, 7.495], [3.06, 4.377, 6.403], [7.349, 2.369, 7.091], [10.368, 4.008, 14.8], [9.768, 5.344, 25.6], [6.272, 8.151, 25.656], [6.278, 2.508, 20.312], [1.022, 9.302, 25.225], [9.77, 0.094, 25.601], [8.019, 4.052, 25.229], [2.732, 6.445, 22.012], [1.02, 7.832, 23.834], [1.018, 5.308, 23.642], [2.769, 5.345, 25.596], [9.46, 2.036, 18.354], [4.642, 1.064, 19.79], [2.77, 1.469, 24.126], [8.056, 1.096, 20.159], [8.022, 9.301, 25.229], [6.267, 2.902, 25.656], [6.269, 1.465, 24.131], [1.02, 4.052, 25.224], [8.018, 2.581, 23.843], [4.627, 3.652, 20.018], [2.771, 6.718, 24.126], [8.014, 5.049, 21.544], [4.528, 0.058, 23.643], [7.009, 0.123, 17.148], [2.771, 8.155, 25.651], [4.525, 5.309, 23.644], [4.52, 4.052, 25.226], [10.452, 2.306, 13.751], [2.815, 1.157, 21.87], [1.022, 4.997, 21.518], [8.021, 7.831, 23.84], [1.124, 6.333, 19.952], [8.079, 3.169, 14.912], [8.019, 5.305, 23.646], [1.038, 10.344, 21.524], [8.027, 10.239, 21.599], [0.552, 5.398, 18.061], [4.523, 7.833, 23.838], [9.768, 1.466, 24.129], [2.675, 3.928, 21.564], [9.811, 3.87, 21.779], [9.778, 1.218, 21.968], [6.299, 9.155, 21.59], [8.019, 0.056, 23.646], [4.509, 5.001, 21.515], [6.269, 5.342, 25.603], [9.842, 6.48, 21.88], [4.381, 10.194, 15.862], [9.783, 7.134, 18.414], [1.018, 0.058, 23.642], [3.565, 4.059, 16.572], [9.773, 8.154, 25.652], [4.492, 10.362, 21.455], [4.524, 9.302, 25.227], [1.018, 2.581, 23.835], [6.135, 7.65, 20.241], [6.462, 2.464, 18.329], [6.321, 3.954, 21.817], [6.2, 6.456, 21.977], [6.271, 6.716, 24.13], [4.521, 2.583, 23.837], [9.769, 6.717, 24.128], [6.27, 0.092, 25.605], [2.771, 0.095, 25.595], [8.287, 8.997, 19.798], [2.768, 2.904, 25.65], [0.879, 1.224, 20.038], [2.774, 7.723, 20.44], [0.65, 3.82, 19.649], [9.77, 2.904, 25.653], [6.21, 1.17, 21.977], [6.221, 7.726, 18.08], [10.157, 8.347, 14.5], [6.75, 6.93, 13.736], [5.032, 1.175, 17.486], [9.771, 2.449, 20.264], [4.459, 6.43, 20.071], [6.049, 1.164, 13.523], [7.884, 5.196, 17.493], [8.686, 0.043, 18.303], [4.391, 8.903, 19.94], [10.184, 4.053, 16.744], [5.626, 3.655, 12.292], [9.767, 9.131, 21.772], [2.752, 9.159, 21.835], [8.406, 7.278, 12.85], [1.935, 4.085, 14.876], [2.428, 5.108, 17.722], [8.119, 3.645, 20.021], [3.594, 0.03, 13.893], [5.149, 5.064, 17.194], [9.755, 7.699, 20.278], [9.864, 7.887, 16.324], [6.519, 6.262, 16.976], [0.727, 6.648, 16.445], [3.096, 1.94, 13.947], [6.147, 9.121, 16.046], [5.461, 7.123, 12.367], [8.043, 3.143, 17.159], [3.308, 2.447, 17.642], [7.97, 6.552, 20.199], [6.295, 3.137, 14.178], [5.663, 2.601, 15.829], [6.838, 5.156, 14.066], [2.806, 2.477, 19.92], [7.986, 7.459, 15.923], [0.978, 8.815, 20.024]]}, "structure_after_r2SCAN": {"cell_angstrom": [10.5, 10.5, 31.0], "elements": "Si Si Si O O O O O Si O O O O O O O O O Si O Si O O O Si O O O O O Si O Si O O Si Si O Si Si Si O O O Si O O O Si O O Si O Si Si O O O O O O O O Si O O O Si Si O Si Si Hf O O Hf Hf O Hf O O O O O O Hf O Hf O Hf Hf O O Hf Hf O O O O Hf O O Hf O O O O Hf Hf Hf O Hf O O O O O Hf O O O O O Hf O Hf Hf O Hf O O O Hf O Hf O O O O O Hf O O O O O Nb Tm Nb O O O Tm O O O O O O O O O Tm O Nb Nb Nb O O Tm O Tm O O Nb O O Tm O O", "tags": "101000110010010110110100101010110101100011110110011011010001100101011000122122212221121222221212122211121121112211112121112121221111222221211121111111111111111111111111111111111111", "positions_angstrom": [[4.658, 8.171, 11.4], [5.356, 6.507, 5.963], [5.416, 1.876, 9.317], [4.18, 5.397, 5.802], [1.628, 4.806, 5.73], [1.114, 8.47, 7.897], [4.392, 2.741, 10.196], [5.404, 7.283, 15.27], [8.049, 5.33, 6.175], [6.78, 2.412, 8.627], [8.455, 2.249, 11.93], [6.089, 2.103, 6.111], [2.906, 4.525, 8.026], [0.032, 3.944, 11.877], [0.042, 10.028, 6.098], [6.704, 9.165, 13.951], [9.913, 9.598, 16.906], [6.75, 5.894, 5.369], [2.944, 5.577, 9.274], [4.996, 9.646, 12.12], [1.043, 8.726, 6.305], [5.356, 8.115, 9.936], [2.514, 9.02, 5.745], [9.442, 9.755, 8.431], [10.457, 1.817, 9.538], [4.476, 9.098, 7.649], [3.07, 7.937, 11.308], [7.927, 3.803, 6.683], [1.945, 9.57, 12.894], [8.487, 1.21, 6.88], [0.275, 4.548, 10.383], [0.379, 1.425, 11.09], [0.017, 8.71, 9.055], [10.005, 5.719, 14.007], [3.513, 2.834, 6.089], [10.097, 2.364, 12.189], [7.843, 1.137, 10.883], [0.571, 7.324, 5.644], [4.574, 1.642, 6.462], [4.758, 7.742, 8.483], [2.966, 3.409, 13.76], [8.866, 1.387, 9.64], [6.262, 1.033, 10.441], [4.274, 3.946, 14.578], [0.358, 5.767, 6.083], [0.532, 3.302, 9.414], [0.853, 9.164, 10.372], [5.62, 6.753, 7.545], [9.351, 6.058, 8.609], [1.534, 5.544, 10.118], [9.3, 5.058, 9.871], [4.083, 9.208, 6.068], [3.008, 3.928, 12.221], [9.891, 7.159, 13.296], [9.804, 0.37, 7.302], [9.61, 7.443, 9.374], [4.896, 7.964, 5.344], [0.142, 5.61, 7.704], [4.504, 1.344, 8.067], [7.77, 10.272, 11.81], [4.159, 5.241, 10.325], [0.369, 1.413, 8.007], [4.37, 0.25, 5.644], [4.361, 3.94, 11.301], [9.456, 5.36, 5.348], [0.541, 7.371, 12.182], [3.315, 7.041, 8.649], [1.58, 8.563, 11.726], [6.456, 10.247, 12.775], [8.207, 6.273, 7.495], [3.06, 4.377, 6.403], [7.349, 2.369, 7.091], [10.191, 3.939, 14.715], [9.4, 5.441, 25.519], [5.903, 8.248, 25.574], [5.927, 2.61, 20.244], [0.654, 9.399, 25.143], [9.402, 0.191, 25.52], [7.651, 4.148, 25.148], [2.361, 6.542, 21.922], [0.652, 7.929, 23.753], [0.65, 5.404, 23.561], [2.401, 5.441, 25.514], [9.152, 2.188, 18.327], [4.337, 1.14, 19.694], [2.402, 1.565, 24.044], [7.737, 1.186, 20.088], [7.654, 9.398, 25.148], [5.899, 2.998, 25.575], [5.901, 1.562, 24.05], [0.651, 4.149, 25.143], [7.649, 2.677, 23.761], [4.256, 3.728, 19.964], [2.403, 6.815, 24.045], [7.632, 5.15, 21.487], [4.16, 0.154, 23.562], [6.979, 0.291, 17.18], [2.403, 8.251, 25.57], [4.157, 5.405, 23.563], [4.152, 4.148, 25.145], [10.435, 2.196, 13.726], [2.455, 1.246, 21.741], [0.665, 5.09, 21.459], [7.652, 7.928, 23.759], [0.725, 6.428, 19.889], [8.108, 3.232, 14.696], [7.651, 5.402, 23.564], [0.674, 10.415, 21.441], [7.653, 10.321, 21.516], [0.199, 5.44, 18.013], [4.154, 7.929, 23.756], [9.4, 1.562, 24.047], [2.306, 4.013, 21.488], [9.454, 3.969, 21.761], [9.422, 1.321, 21.91], [5.945, 9.234, 21.454], [7.651, 0.152, 23.565], [4.135, 5.087, 21.435], [5.901, 5.439, 25.522], [9.474, 6.579, 21.812], [4.392, 10.257, 15.836], [9.426, 7.21, 18.3], [0.65, 0.154, 23.561], [3.177, 4.153, 16.539], [9.405, 8.25, 25.571], [4.142, 10.444, 21.35], [4.155, 9.399, 25.145], [0.65, 2.678, 23.754], [5.765, 7.717, 20.116], [6.135, 2.656, 18.28], [5.947, 4.048, 21.758], [5.841, 6.55, 21.88], [5.903, 6.812, 24.048], [4.152, 2.679, 23.755], [9.401, 6.814, 24.046], [5.902, 0.189, 25.524], [2.403, 0.191, 25.513], [7.986, 9.088, 19.718], [2.4, 3.001, 25.569], [0.461, 1.254, 19.938], [2.403, 7.812, 20.339], [0.296, 3.891, 19.636], [9.402, 3.0, 25.572], [5.86, 1.243, 21.898], [6.009, 7.729, 17.971], [10.054, 8.319, 14.418], [6.671, 6.971, 13.776], [4.845, 1.245, 17.44], [9.391, 2.563, 20.263], [4.093, 6.507, 19.977], [5.994, 1.181, 13.379], [7.588, 5.171, 17.326], [8.684, 0.124, 18.307], [4.028, 8.98, 19.83], [9.989, 4.08, 16.647], [5.647, 3.771, 12.267], [9.41, 9.213, 21.705], [2.394, 9.24, 21.729], [8.319, 7.184, 12.821], [1.823, 4.02, 14.809], [2.086, 5.072, 17.829], [7.768, 3.733, 20.015], [3.567, -0.035, 13.861], [4.813, 5.144, 17.057], [9.386, 7.768, 20.203], [9.699, 7.935, 16.247], [6.236, 6.26, 16.814], [0.585, 6.728, 16.473], [2.903, 1.833, 13.781], [6.184, 9.219, 16.06], [5.418, 7.101, 12.365], [7.748, 3.09, 17.001], [3.088, 2.49, 17.499], [7.625, 6.628, 20.116], [6.284, 3.15, 14.094], [5.87, 2.482, 15.747], [6.643, 5.228, 14.362], [2.44, 2.566, 19.826], [7.822, 7.475, 15.792], [0.596, 8.914, 19.921]]}, "notes_on_the_results": {"known_limit": "Where our DFT code holds a lanthanide's 4f shell in the core, it uses pslibrary's PAW files with an added f projector. That projector was set by agreement with VASP, so a repeat in VASP isn't wholly independent. "}, "run_times": ["melt and quench of 2 cells with the learned potential PET-MAD, 64 runs (180 atoms): 2,581 to 5,042 s each on 4 vCPUs (AMD EPYC, Intel Xeon).", "r²SCAN relaxation in our DFT code, 128 runs (180 atoms): 157 to 736 s each on 16 vCPUs (AMD EPYC, Intel Xeon).", "HSE06 single point in our DFT code, 4 runs (180 atoms): 952 to 1,019 s each on 16 vCPUs (AMD EPYC)."]}